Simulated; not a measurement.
{"formula": "Y4Ru3Au", "space_group": "P4/mmm", "property": "plasma frequency and Fermi velocity", "method": {"name": "r²SCAN", "program": "The DFT code and BoltzTraP2 26.3.1", "known_error": "In our tests on 28 metals, its plasma frequencies missed the measured ones by 13% in the median and were mostly too high, most of all in the magnets Fe and FeSn, at 1.7 and 2.6 times the measured."}, "notes": ["BoltzTraP2 interpolated the bands from 1995 irreducible k-points. The sums over the Fermi surface are at 300 K, without spin–orbit coupling. The plasma frequency is Drude's, unscreened. All electrons are taken to have one mean free path λ, which isn't calculated. Correlations that make electrons heavier are left out."], "caution": "The crystal's structure or ground state is in some doubt; see the notes after the results.", "structure": {"cell": {"a": 4.857, "c": 6.895}, "sites": [["Y", "4i", 0, 0.5, 0.2418], ["Ru", "1a", 0, 0, 0], ["Ru", "1b", 0, 0, 0.5], ["Ru", "1c", 0.5, 0.5, 0], ["Au", "1d", 0.5, 0.5, 0.5]], "relaxed_in": "r²SCAN", "starting_structure": "a calculated one from the Alexandria database"}, "values": {"plasma_frequency_eV": 4.57, "rms_fermi_velocity_1e5_m_per_s": 5.67, "resistivity_times_mean_free_path_1e-16_ohm_m2": 14.7, "lowest_plasma_frequency_eV": 4.55, "highest_plasma_frequency_eV": 4.62, "resistivity_times_mean_free_path_along_best_axis_1e-16_ohm_m2": 14.4, "resistivity_times_mean_free_path_along_worst_axis_1e-16_ohm_m2": 15.5}, "ground_state": {"method": "r²SCAN", "program": "dft", "energy_above_hull_meV_per_atom": 19, "magnetic_order": "none"}, "notes_on_the_results": {"notes": ["The plasma frequency is 4.55 eV in the ab plane and 4.62 along c, with a root mean square of 4.57. On their own k-mesh, these sums have 0.51 states per eV and atom at the Fermi level.", "The resistivity times λ is 14.4 × 10⁻¹⁶ Ω m² in the ab plane and 15.5 along c, with a harmonic mean of 14.7.", "The remaining notes are on the crystal's structure and ground state.", "Another structure of this formula, one built by analogy with a form of Y₄AuZn₃, in space group P4/mmm too but with its atoms arranged differently, lies 14 meV per atom below the crystal."]}, "run_times": {"this_property": ["r²SCAN single point with band energies, 2 runs (8 atoms, 256 k-points): 11 s (bands at 60 k-points) and 13 s (bands at 135 k-points) on 4 vCPUs (Intel Xeon).", "r²SCAN single point with band energies, 8 runs (8 atoms, 256 k-points): from 11 s (bands at 320 k-points) to 21 s (bands at 770 k-points) on 16 vCPUs (Intel Xeon), summing to 2.0 min.", "BoltzTraP2, band interpolation and Boltzmann transport, 5 runs (8 atoms): from 6 s (7 bands, 60 irreducible k-points) to 28 s (8 bands, 1,995 irreducible k-points) on 4 vCPUs (Intel Xeon), summing to 57 s.", "Together these used 37 vCPU-minutes."]}}